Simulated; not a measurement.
{"formula": "Na2C3O2", "space_group": "C2/c", "property": "large polarons", "method": {"name": "r²SCAN, by Fröhlich's model and Feynman's solution of it, from the band masses, the Born charges and the vibrations at Γ", "program": "dft", "known_error": "In our tests on six simple semiconductors and halides, the electrons' coupling lay within 20% of the value that follows from measurements in five (listed by Devreese, arXiv:cond-mat/0004497) and was half of it in CuCl (whose measured phonon we took from memory), and holes, edges of d or f bands and compounds of Pb, Bi or Po weren't tested."}, "notes": ["Masses are in electron masses, at the polar phonons' energy from each band edge, and α is the Fröhlich coupling. The model leaves out short-range forces, which can trap a carrier whatever its α.", "Here k is in the reciprocal vectors of the cell that is given.", "The remaining notes are on the crystal's structure and ground state.", "The gap in r²SCAN is typically 20 to 30% too narrow, by our tests."], "caution": "Some of these results are doubtful; see the notes after them.", "structure": {"cell": {"a": 9.314, "b": 7.281, "c": 6.322, "beta": 119.44}, "sites": [["Na", "8f", 0.1858, 0.1211, 0.2333], ["C", "4e", 0, 0.495, 0.25], ["C", "4e", 0, 0.6949, 0.25], ["C", "4e", 0, 0.8647, 0.25], ["O", "8f", 0.1376, 0.4147, 0.3331]], "relaxed_in": "r²SCAN", "starting_structure": "a measured one from the Crystallography Open Database"}, "values": {"electron_frohlich_coupling": 6.84, "electron_polaron_binding_meV": null, "electron_polaron_mass_m_e": null, "hole_frohlich_coupling": null, "hole_polaron_binding_meV": null, "hole_polaron_mass_m_e": null, "mean_longitudinal_polar_phonon_meV": 44}, "ground_state": {"method": "r²SCAN", "program": "dft", "energy_above_hull_meV_per_atom": 327, "magnetic_order": "none"}, "notes_on_the_results": {"notes": ["ε∞ is 2.57 and ε₀ is 5.40, and 1/ε∞ − 1/ε₀, as a mean over directions, is 0.208. The longitudinal polar modes that screen most lie between 27 and 170 meV. One mean stands for them only roughly.", "Electrons, at the zone-boundary point k = (1, 0, 0): the conductivity mass is 2.8, and α uses ⟨√m⟩² = 3.1. Summed over the polar modes, α is 6.84, and with a mean phonon of 44 meV the length √(ħ/2mω) is 5.3 Å. The polaron is bound by 347 meV, and its mass is 66. With the band's anisotropy, the coupling is taken to add to the polaron's mass as α = 7.62 would in a round band. By direction and band, the masses run from about 1.7 to 9.0 or more, so one mass stands for them only roughly. The polaron's binding and mass count as no value, since so strongly coupled a carrier may well trap itself and hop, which a large polaron's model doesn't describe.", "Holes, at a point near k = (0.59, 0, −0.2): the conductivity mass is 12, and α uses ⟨√m⟩² = 14. Summed over the polar modes, α is 13.86, and with a mean phonon of 44 meV the length √(ħ/2mω) is 2.5 Å. The polaron is bound by 1020 meV, and its mass is 21000. With the band's anisotropy, the coupling is taken to add to the polaron's mass as α = 18.02 would in a round band. By direction and band, the masses run from about 5.8 to 26 or more, so one mass stands for them only roughly. The polaron's binding and mass are unsure, since so strongly coupled a carrier may well trap itself and hop, which a large polaron's model doesn't describe. None of these numbers for the holes counts as a value, since in r²SCAN another valley at a point near k = (0.03, 0.53, 0.17), or a flat stretch of the band, lies within 0.05 eV of their edge, and the model leaves that out."]}, "run_times": {"this_property": ["r²SCAN DFPT Γ-point phonons, permittivity and Born charges with their ground state (14 atoms, 48 k-points, further k-points of its own for the field's response): 17 s on 16 vCPUs (AMD EPYC).", "r²SCAN single point with band energies, 2 runs (14 atoms, 48 k-points): 9 s (bands at 105 k-points) and 9 s (bands at 197 k-points) on 16 vCPUs (AMD EPYC).", "r²SCAN single point with band energies, 3 runs (14 atoms, 48 k-points): from 4 s (bands at 1 k-point) to 6 s (bands at 15 k-points) on 4 vCPUs (Intel Xeon), summing to 16 s.", "Together these used 10 vCPU-minutes."]}}